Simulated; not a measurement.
{"formula": "Ho2UO6", "space_group": "Immm", "property": "band gap", "method": {"name": "HSE06, without phonons or spin–orbit coupling, but for the values that name the coupling", "program": "our DFT code", "known_error": "In our three tests on gaps that end in an empty f level, HSE06 without spin–orbit coupling lay 0 to 1.1 eV above the measured optical gap."}, "notes": ["HSE06's band edges were sought on its k-mesh, at points where the ground state's bands lie at or near their edges, and where its own levels pointed to a narrower gap. So a place that symmetry doesn't fix is usually taken from those bands, and is only rough.", "Real 4f levels can lie within the gap, and absorb light below it.", "Coordinates of k are in the reciprocal axes of the conventional cell.", "The remaining notes are on the crystal's structure and ground state.", "Ho is calculated as trivalent, with its 4f electrons held in the core, so their moment and levels are left out. Its PAW file is pslibrary's, regenerated with an added f projector that was set by agreement with VASP.", "The ground state's values with spin–orbit coupling are our DFT code's without it, plus the changes that VASP finds in r²SCAN, since our DFT code can't add it with our PAW files that hold 4f electrons in the core."], "caution": "The crystal's structure or ground state is in some doubt; see the notes after the results.", "structure": {"cell": {"a": 3.799, "b": 5.292, "c": 11.004}, "sites": [["Ho", "4i", 0, 0, 0.3331], ["U", "2a", 0, 0, 0], ["O", "4h", 0, 0.2654, 0.5], ["O", "8l", 0, 0.2421, 0.1572]], "relaxed_in": "r²SCAN", "starting_structure": "a calculated one from the Alexandria database"}, "values": {"band_gap_eV": 3.05, "gap_type": "indirect", "valence_top_at": "near k = (0.38, 0, 0)", "conduction_bottom_at": "zone-boundary point k = (0.5, 0, 0.5)", "least_direct_gap_eV": 3.16, "least_direct_gap_at": "near k = (0.44, 0, 0.17)", "band_gap_with_spin_orbit_eV": 2.94, "least_direct_gap_with_spin_orbit_eV": 3.05}, "ground_state": {"method": "r²SCAN", "program": "our DFT code", "energy_above_hull_meV_per_atom": 0, "band_gap_eV": 1.86, "band_gap_with_spin_orbit_eV": 1.75, "magnetic_order_without_4f_moments": "none"}, "notes_on_the_results": {"notes": ["The gap with spin–orbit coupling is HSE06's, less the 0.11 eV that the coupling takes from the gap in VASP's r²SCAN on this structure. That is only an estimate, and may be too wide, since VASP's band edges weren't searched for. The least direct gap with it is estimated in the same way. The coupling can't be added in our DFT code, since our PAW files with 4f electrons in the core are only scalar-relativistic.", "The remaining notes are on the crystal's structure and ground state.", "The ground state's band edges weren't searched for again with spin–orbit coupling, so its gap with that may be too wide."]}, "run_times": {"this_property": ["Our DFT code, HSE06 single point with band energies (9 atoms, 72 k-points, bands at 5 k-points): 50 s on 16 vCPUs (Intel Xeon)."]}}